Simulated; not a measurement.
{"series": "O in place of P at the dislocations of GaP", "what_changes": "the dislocation", "about": "These values are gathered from the members' own records, and the series may have further members that aren't given here. A pair of members is compared in the methods that have both. The methods disagree on it if two put it in opposite orders, each by more than any stated margin, and it's otherwise too close to tell if one is within that margin. Signs are counted likewise. A percentage is null where the mean size is within the margin. Agreement between methods doesn't show that they're right.", "quantities": [{"quantity": "the binding energy at the best place found, with the Fermi level at mid-gap unless a note says otherwise, in eV (positive for attraction)", "methods_and_checks": ["Plane-wave PAW DFT, on periodic arrays of dislocations 1 to 4 nm apart. r²SCAN relaxed the structures, and the other methods are single points. This kind of calculation missed its small check against measurements. In Si, r²SCAN binds neutral O 44% and neutral B 90% more strongly than measured, and neutral Au 53% more weakly, though measurements average over sites. A weaker check of sites, mostly against images of nitride alloys, passed with 9 of 10: in eight cases in GaN, AlN and diamond (four from one experiment) r²SCAN puts the solute on the observed side of the core, as its size alone would, and in GaN it picks the dislocation that gathers more Al, but not the one that gathers more Mg. Binding energies in other hosts, and the charge levels, are unchecked."], "members": [{"member": "90° Shockley partial (Ga core; double period)", "note": "Its charge is +1 at the core and +1 in the perfect crystal. Its record lists doubts.", "r²SCAN": 1.21, "HSE06": 1.24, "dielectric-dependent r²SCAN hybrid": 1.27}, {"member": "90° Shockley partial (P core; double period)", "note": "Its charge is −1 at the core and +1 in the perfect crystal. In r²SCAN the clean cell would itself take up charge at that Fermi level, so the neutral line isn't the true reference there. Its record lists other doubts.", "r²SCAN": 2.44, "HSE06": 2.24, "dielectric-dependent r²SCAN hybrid": 2.43}, {"member": "30° Shockley partial (Ga core)", "note": "Its charge is +1 at the core and +1 in the perfect crystal. Its record lists doubts.", "r²SCAN": 0.86, "HSE06": 0.88, "dielectric-dependent r²SCAN hybrid": 0.91}, {"member": "30° Shockley partial (P core)", "note": "Its charge is −1 at the core and +1 in the perfect crystal. Its record lists doubts.", "r²SCAN": 2.17, "HSE06": 1.95, "dielectric-dependent r²SCAN hybrid": 2.15}, {"member": "perfect 60° dislocation (Ga core)", "note": "Its charge is −1 at the core and +1 in the perfect crystal. Its record lists doubts.", "r²SCAN": 1.82, "HSE06": 1.6, "dielectric-dependent r²SCAN hybrid": 1.78}, {"member": "perfect 60° dislocation (P core)", "note": "Its charge is +1 at the core and +1 in the perfect crystal. Its record lists doubts.", "r²SCAN": 1.57, "HSE06": 1.59, "dielectric-dependent r²SCAN hybrid": 1.64}, {"member": "Lomer edge dislocation (Ga core)", "note": "Its charge is +1 at the core and +1 in the perfect crystal. Its record lists doubts.", "r²SCAN": 1.88, "HSE06": 1.9, "dielectric-dependent r²SCAN hybrid": 1.94}, {"member": "Lomer edge dislocation (P core)", "note": "Its charge is −1 at the core and +1 in the perfect crystal. Its record lists doubts.", "r²SCAN": 1.78, "HSE06": 1.57, "dielectric-dependent r²SCAN hybrid": 1.77}, {"member": "perfect screw dislocation (glide set)", "note": "Its charge is −1 at the core and +1 in the perfect crystal.", "r²SCAN": 2.23, "HSE06": 2.02, "dielectric-dependent r²SCAN hybrid": 2.22}], "agreement": {"margin": 0.03, "all methods": {"on_each_member's_sign": {"agree": 9, "disagree": 0}, "on_each_pair's_order": {"agree": 33, "disagree": 0, "too_close_to_tell": 3}}, "HSE06 against r²SCAN": {"on_each_member's_sign": {"agree": 9, "disagree": 0}, "on_each_pair's_order": {"agree": 33, "disagree": 0, "too_close_to_tell": 3}, "mean_difference": -0.108, "mean_absolute_difference_as_percent_of_the_mean_size": 7.2, "mean_absolute_difference_in_changes_between_members_as_percent_of_their_mean_size": 22.6}, "dielectric-dependent r²SCAN hybrid against r²SCAN": {"on_each_member's_sign": {"agree": 9, "disagree": 0}, "on_each_pair's_order": {"agree": 35, "disagree": 0, "too_close_to_tell": 1}, "mean_difference": 0.0167, "mean_absolute_difference_as_percent_of_the_mean_size": 2.1, "mean_absolute_difference_in_changes_between_members_as_percent_of_their_mean_size": 8.2}}}]}